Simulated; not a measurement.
{"formula": "CePaV2O8", "space_group": "C2", "property": "refractive index and optical absorption", "method": {"name": "r²SCAN+U by independent particles, moved to HSE06's gap, without excitons, local fields, phonons or spin–orbit coupling", "program": "our DFT code", "known_error": "We have no test on magnets, and in our tests on 54 other crystals with direct gaps over 1.2 eV, it missed the refractive index measured below the gap by 3% on average."}, "notes": ["Spin–orbit coupling, which is left out, narrows the band gap by an estimated 0.05 eV, and may move the onsets by as much.", "HSE06 can hold up moments and open a false gap in a compound that is really a metal, as many with one d electron or a mixed valence are.", "The onsets share the error of HSE06's gap. In our tests on seven magnetic oxides of Ti or V, HSE06's gap was 0.9 to 2.2 eV wider than the measured one.", "Coordinates of k are in the reciprocal axes of the conventional cell.", "The remaining notes are on the crystal's structure and ground state.", "Few compounds of Pa have been made, so a missing competing phase is likelier than usual.", "In our tests on oxides, the gap in r²SCAN with a U missed measured ones by 0.5 eV on average, and was about as often too wide as too narrow.", "r²SCAN+U can choose the wrong magnetic order, or give one to a crystal that really has none.", "With a U, an order of the d orbitals can distort a crystal far more than it really does."], "structure": {"cell": {"a": 6.769, "b": 10.939, "c": 4.996, "beta": 129.67}, "sites": [["Ce", "2a", 0, 0, 0], ["Pa", "2b", 0, 0.2681, 0.5], ["V", "2a", 0, 0.5404, 0], ["V", "2b", 0, 0.7202, 0.5], ["O", "4c", 0.1447, 0.4268, 0.8972], ["O", "4c", 0.1626, 0.8382, 0.4006], ["O", "4c", 0.2303, 0.6002, 0.4513], ["O", "4c", 0.2432, 0.1666, 0.0168]], "relaxed_in": "r²SCAN+U (U = 1 eV on Ce and 1 eV on V)", "starting_structure": "a calculated one from the Alexandria database"}, "values": {"refractive_index_at_long_wavelengths": 2.61, "electronic_permittivity": 6.81, "refractive_index_at_589_nm": 2.44, "refractive_index_at_589_nm_by_polarisation": {"along b": 2.1, "nearly perpendicular to the ab plane": 2.35, "at 4° from a": 2.84}, "birefringence_at_long_wavelengths": 0.133, "birefringence_at_589_nm": 0.732, "abbe_number": null, "onset_of_direct_absorption_at_1_per_μm_eV": 1.52, "onset_above_band_gap_eV": 0.05, "onset_of_direct_absorption_at_10_per_μm_eV": 1.58, "direct_absorption_at_589_nm_per_μm": 14, "efficiency_of_an_ideal_solar_cell_0.5_μm_thick_by_direct_absorption_percent": 30.4}, "ground_state": {"method": "r²SCAN+U", "program": "our DFT code", "energy_above_hull_meV_per_atom": 69, "magnetic_order": "ferromagnetic"}, "repeats": [{"of": "an absorption spectrum", "report": ["Where the record gives no value, any figure that this repeat has for it isn't a value either.", "Optical spectrum by independent particles, in VASP with r²SCAN+U, on the structure that r²SCAN+U relaxed in our DFT code, without excitons, local fields, phonons or spin–orbit coupling. It takes from our DFT code what the highest bands add to ε₁. VASP's own direct gap at our DFT code's k-point is 0.36 eV, against 0.41 in our DFT code. VASP's spectrum is moved to the first run's gaps in HSE06, which weren't repeated here.", "It gives: photon energy at which absorption reaches 1 per μm, 1.52 eV; height of the onset of absorption above the band gap, 0.05 eV; absorption coefficient at 589 nm, 16.58 per μm; spread of the onset of absorption between polarisations, 0.02 eV; refractive index at 589 nm, 2.32; electronic permittivity by independent particles, 6.93; long-wave birefringence by independent particles, 0.140; limiting solar efficiency of a film 500 nm thick, 30.4%.", "The following aren't converged in VASP, but are given, since they differ from our DFT code's by far more than they change between VASP's k-meshes: refractive index at 589 nm (2.31 on the coarser mesh).", "What follows moves so much on a coarser k-mesh that VASP's result doesn't count as converged, and so it is set aside: birefringence at 589 nm, 0.755 (0.775 on the coarser).", "Its Kane energy, 0.01 eV, doesn't describe the edge, since other k-points absorb strongly just above the gap.", "A run of VASP's spectrum on a denser k-mesh didn't finish."]}], "notes_on_the_results": {"notes": ["Every transition is moved up by 1.11 eV, which makes the least direct gap 1.52 eV, as in HSE06. The band gap in HSE06 is 1.47 eV, and without phonons nothing is absorbed between the two.", "The transition across r²SCAN+U's least direct gap, at a point near k = (0.73, 0.07, −0.52), is forbidden or nearly so: its Kane energy 2|p|²/m is under 0.01 eV. No transition at that point up to 3.0 eV higher has a mean Kane energy of 1 eV. But absorption is strong just above that gap, so the transition across the least direct gap doesn't describe the edge.", "The polarisations' onsets lie close together: their spread, from where one reaches 1 per μm to where all do, is 0.01 eV.", "Up to 9 eV, the mean ε₂, smoothed by 0.1 eV, has peaks of 5.5 at 1.8 eV, 5.1 at 5.8 eV and 5.3 at 7.6 eV.", "Light of 589 nm lies above the direct gap, so the index there is the real part of a complex one, which we haven't tested and which can change fast with the wavelength. The mean index doesn't rise from 656 nm to 486, where it is 2.68 and 2.03, so it has no Abbe number.", "Sunlight (AM1.5G) offers 29.9 mA/cm² above the band gap of 1.47 eV, of which a film 500 nm thick on a mirror, with no reflection at its front, absorbs 28.1. With only the radiative loss of a perfect absorber with that gap, a film's efficiency would be 30.4%. That is as uncertain as the absorption near the edge.", "The shift exceeds the gap that it corrects, so the strength of the absorption near the edge is uncertain. Where that absorption is strong, the index is uncertain too, even at long wavelengths. In a magnet one shift for all transitions is crude, and those within an ion's own shell, which colour many such crystals, are missing. If p, d or f levels of Pa form a band edge, spin–orbit coupling mixes them, which can brighten a weak or forbidden transition, though not one that parity forbids. r²SCAN+U misplaces the f levels of Ce and Pa, so the transitions from or to them are unreliable.", "The remaining notes are on the crystal's structure and ground state.", "The crystal's relaxation began in space group I-4 with 12 atoms in the primitive cell, and didn't keep that symmetry."]}, "run_times": {"this_property": ["Our DFT code, HSE06 single point with band energies (12 atoms, 54 k-points, bands at 8 k-points, spin-polarised): 5.2 min on 16 vCPUs (Intel Xeon).", "Our DFT code, r²SCAN+U single point with independent-particle optics, 2 runs (12 atoms, 288 k-points, spin-polarised): 54 s (1 k-point for the optics, 49 empty bands) and 5.5 min (67 empty bands, k·p interpolation between the k-points) on 16 vCPUs (AMD EPYC).", "Together these used 3.1 vCPU-hours."]}}